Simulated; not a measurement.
{"formula": "Nd5Ni6In11", "space_group": "Cmmm", "property": "Bader charges", "method": {"name": "r²SCAN, with Bader's analysis of the density", "program": "our DFT code", "known_error": "In our tests on ten compounds of lanthanides with 4f in the core, our DFT code's charge on the lanthanide was 0.03 to 0.08 e higher than VASP's, and no other element's differed by more."}, "notes": ["Sites are numbered by element in the order of the structure's list, and are given only where an element's atoms differ by 0.05 e or more.", "A Bader charge is not an oxidation state: in a salt it's usually smaller, and in an alloy it also counts how the atoms share the space.", "Our own script averages the atoms' charges, and gives any maximum of the density on a bond between two like atoms of a non-metal or metalloid to those atoms.", "Electrons between the atoms, as in an electride, count as an atom's unless the density has a maximum there.", "The remaining notes are on the crystal's structure and ground state.", "Nd is calculated as trivalent, with its 4f electrons held in the core, so their moment and levels are left out. Its PAW file is pslibrary's, regenerated with an added f projector that was set by agreement with VASP."], "values": {"mean_charges_e": {"Nd": 1.42, "Ni": -0.71, "In": -0.26}, "charges_of_unlike_sites_e": {"Nd1": 1.56, "Nd2": 1.38, "In1": -0.18, "In2": -0.16, "In3": -0.32, "In4": -0.15, "In5": -0.35}, "mean_basin_volumes_Å3": {"Nd": 21.1, "Ni": 17.2, "In": 23.5}}, "structure": {"cell": {"a": 14.566, "b": 14.6, "c": 4.395}, "sites": [["Nd", "2a", 0, 0, 0], ["Nd", "8q", 0.173, 0.363, 0.5], ["Ni", "4g", 0.4073, 0, 0], ["Ni", "8q", 0.1381, 0.0831, 0.5], ["In", "2c", 0.5, 0, 0.5], ["In", "4g", 0.2253, 0, 0], ["In", "4i", 0, 0.3396, 0], ["In", "4j", 0, 0.1938, 0.5], ["In", "8p", 0.1561, 0.1914, 0]], "relaxed_in": "r²SCAN", "starting_structure": "a calculated one from the Materials Project"}, "ground_state": {"method": "r²SCAN", "program": "our DFT code", "energy_above_hull_meV_per_atom": 0, "magnetic_order_without_4f_moments": "none"}, "run_times": {"this_property": ["Our DFT code, r²SCAN single point with Bader charges (22 atoms, 192 k-points): 42 s on 16 vCPUs (AMD EPYC)."]}}